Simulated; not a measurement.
{"formula": "NaCa2ScBr8", "space_group": "P2/m", "property": "effective masses", "method": {"name": "r²SCAN+rVV10 without spin–orbit coupling or phonons, as the bare bands' conductivity masses, averaged over each edge's carriers at 300 K", "program": "The DFT code and BoltzTraP2 26.3.1"}, "notes": ["A carrier's mass is the harmonic mean over directions.", "The distance to the next band is the least at one k-point, among the states within 0.1 eV of the edge.", "Coordinates of k are in the reciprocal axes of the conventional cell.", "The remaining notes are on the crystal's structure and ground state.", "The gap of a halide in r²SCAN+rVV10 is typically 25 to 35% too narrow, by our tests."], "caution": "Some of these results are doubtful; see the notes after them.", "values": {"electron_mass_mₑ": 11, "electron_masses_by_direction_mₑ": {"at 16° from [10−1]": 7.6, "at 19° from [101]": 9.2, "along b": 40}, "electron_density_of_states_mass_mₑ": 12, "effective_density_of_conduction_states_at_300_K_per_cm3": 1.1e+21, "conduction_bottom_at": "zone-boundary point k = (0.5, 0.5, −0.5)", "distance_to_the_next_conduction_band_eV": 0.0, "hole_mass_mₑ": 3.4, "hole_masses_by_direction_mₑ": {"at 21° from a": 2.1, "at 21° from the normal to the ab plane": 4.0, "along b": 6.0}, "hole_density_of_states_mass_mₑ": 3.8, "effective_density_of_valence_states_at_300_K_per_cm3": 1.8e+20, "valence_top_at": "Γ", "distance_to_the_next_valence_band_eV": 0.02}, "structure": {"cell": {"a": 6.369, "b": 8.469, "c": 6.769, "beta": 90.1}, "sites": [["Na", "1a", 0, 0, 0], ["Ca", "2l", 0.5, 0.247, 0.5], ["Sc", "1b", 0, 0.5, 0], ["Br", "2m", 0.2574, 0, 0.3407], ["Br", "2n", 0.2423, 0.5, 0.3297], ["Br", "4o", 0.2357, 0.2754, 0.848]], "relaxed_in": "r²SCAN+rVV10", "starting_structure": "a calculated one from the Alexandria database"}, "ground_state": {"method": "r²SCAN+rVV10", "program": "dft", "energy_above_hull_meV_per_atom": 33, "magnetic_order": "none"}, "notes_on_the_results": {"on_the_method": {"known_error": "We have no test on bands as narrow as its electrons' and holes', whose masses depend strongly on the functional, and whose real carriers often hop as small polarons."}}, "run_times": {"this_property": ["r²SCAN+rVV10 single point with band energies, 5 runs (12 atoms, 36 k-points): from 6 s (bands at 52 k-points) to 30 s (bands at 320 k-points) on 16 vCPUs, summing to 99 s.", "r²SCAN+rVV10 single point with band energies (12 atoms, 36 k-points, bands at 5 k-points): 14 s on 4 vCPUs (Intel Xeon).", "BoltzTraP2, band interpolation and Boltzmann transport (12 atoms, 9 bands, 580 irreducible k-points): 21 s on 4 vCPUs (AMD EPYC).", "Together these used 29 vCPU-minutes."]}}